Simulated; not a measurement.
{"formula": "Ba2CaAg2S4", "space_group": "C2/m", "property": "effective masses", "method": {"name": "r²SCAN+rVV10 without spin–orbit coupling or phonons, as the bare bands' conductivity masses, averaged over each edge's carriers at 300 K", "program": "The DFT code and BoltzTraP2 26.3.1", "known_error": "In our tests against HSE06 with spin–orbit coupling, r²SCAN's mean masses were 8% off for the electrons of 12 semiconductors and 13% off for the holes of nine, which were mostly too light."}, "notes": ["A carrier's mass is the harmonic mean over directions.", "The distance to the next band is the least at one k-point, among the states within 0.1 eV of the edge.", "The remaining notes are on the crystal's structure and ground state.", "r²SCAN+rVV10 puts Cu's and Ag's filled d levels too high, so such a compound's gap is typically 0.6 to 1.1 eV too narrow, and can close."], "values": {"electron_mass_mₑ": 0.38, "electron_masses_by_direction_mₑ": {"at 21° from c": 0.28, "along b": 0.34, "at 13° from [101]": 0.69}, "electron_density_of_states_mass_mₑ": 0.38, "effective_density_of_conduction_states_at_300_K_per_cm3": 6e+18, "conduction_bottom_at": "Γ", "distance_to_the_next_conduction_band_eV": 0.43, "hole_mass_mₑ": 0.81, "hole_masses_by_direction_mₑ": {"along b": 0.35, "at 16° from [101]": 1.6, "at 23° from [10−1]": 4.0}, "hole_density_of_states_mass_mₑ": 1.2, "effective_density_of_valence_states_at_300_K_per_cm3": 3.5e+19, "valence_top_at": "Γ", "distance_to_the_next_valence_band_eV": 0.2}, "structure": {"cell": {"a": 15.235, "b": 4.078, "c": 7.508, "beta": 110.78}, "sites": [["Ag", "4i", 0.3194, 0, 0.0029], ["Ba", "4i", 0.1305, 0, 0.566], ["Ca", "2a", 0, 0, 0], ["S", "4i", 0.206, 0, 0.2236], ["S", "4i", 0.4834, 0, 0.2521]], "relaxed_in": "r²SCAN+rVV10", "starting_structure": "a calculated one from the Alexandria database"}, "ground_state": {"method": "r²SCAN+rVV10", "program": "dft", "energy_above_hull_meV_per_atom": 29, "magnetic_order": "none"}, "run_times": {"this_property": ["r²SCAN+rVV10 single point with band energies, 5 runs (9 atoms, 48 k-points): from 8 s (bands at 255 k-points) to 12 s (bands at 320 k-points) on 16 vCPUs (AMD EPYC), summing to 52 s.", "BoltzTraP2, band interpolation and Boltzmann transport (9 atoms, 4 bands, 507 irreducible k-points): 5 s on 4 vCPUs (AMD EPYC).", "Together these used 14 vCPU-minutes."]}}